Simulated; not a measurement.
{"formula": "MgHgI2", "space_group": "R-3m", "property": "refractive index and optical absorption", "method": {"name": "r²SCAN+rVV10 by independent particles, moved to HSE06's gap, without excitons, local fields, phonons or spin–orbit coupling", "program": "dft", "known_error": "In our tests on 54 crystals with direct gaps over 1.2 eV, it missed the refractive index measured below the gap by 3% on average, while Abbe numbers were about a quarter too high, and absorption near the edge was often only half the measured."}, "notes": ["If p, d or f levels of Hg and I form a band edge, spin–orbit coupling mixes them, which can shrink the spread between polarisations.", "The onsets share the error of HSE06's gap. In our tests on 150 semiconductors to which it gave 1 to 4 eV, HSE06 missed the measured gap by 0.3 eV on average, and was up to about 1 eV too narrow in ionic ones.", "Coordinates of k are in the reciprocal axes of the conventional cell.", "The remaining notes are on the crystal's structure and ground state.", "The gap of a halide in r²SCAN+rVV10 is typically 25 to 35% too narrow, by our tests."], "caution": "Some of these results are doubtful; see the notes after them.", "structure": {"cell": {"a": 4.091, "c": 33.206}, "sites": [["Mg", "3a", 0, 0, 0], ["Hg", "3b", 0, 0, 0.5], ["I", "6c", 0, 0, 0.3843]], "relaxed_in": "r²SCAN+rVV10", "starting_structure": "a calculated one from the Alexandria database"}, "values": {"refractive_index_at_long_wavelengths": 2.03, "electronic_permittivity": 4.14, "refractive_index_at_589_nm": 2.13, "refractive_index_at_589_nm_by_polarisation": {"across c": 2.15, "along c": 2.09}, "birefringence_at_long_wavelengths": 0.033, "birefringence_at_589_nm": 0.061, "abbe_number": 14, "onset_of_direct_absorption_at_1_per_μm_eV": 3.46, "onset_above_band_gap_eV": 0.35, "onset_of_direct_absorption_at_10_per_μm_eV": 3.53, "direct_absorption_at_589_nm_per_μm": 0, "efficiency_of_an_ideal_solar_cell_0.5_μm_thick_by_direct_absorption_percent": 1.3}, "ground_state": {"method": "r²SCAN+rVV10", "program": "dft", "energy_above_hull_meV_per_atom": 129, "magnetic_order": "none"}, "notes_on_the_results": {"notes": ["Every transition is moved up by 0.29 eV, which makes the least direct gap 3.46 eV, as in HSE06. The band gap in HSE06 is 3.11 eV, and without phonons nothing is absorbed between the two.", "The transition across r²SCAN+rVV10's least direct gap, at the zone-boundary point k = (0.5, 0, 0.5), is allowed: its Kane energy 2|p|²/m is 2.59 eV, as a mean over polarisations (3.7 across c and 0.31 along c).", "Some polarisation reaches 1 per μm at 3.46 eV, and at 3.62 eV all of them do, a spread of 0.16 eV. By axis, it is first reached at 3.46 eV across c and 3.62 eV along c.", "Up to 10 eV, the mean ε₂, smoothed by 0.1 eV, has peaks of 2.2 at 3.7 eV, 8.3 at 6.1 eV and 6.7 at 8.0 eV.", "Sunlight (AM1.5G) offers 1.3 mA/cm² above the band gap of 3.11 eV, of which a film 500 nm thick on a mirror, with no reflection at its front, absorbs 0.5 by direct transitions. With only the radiative loss of a perfect absorber with that gap, a film's efficiency would be 1.3%. With so indirect a gap a real film also absorbs with a phonon's help, as silicon does, and could be far more efficient.", "Spin–orbit coupling, which is left out, narrows the least direct gap by 0.06 eV, and may move the onsets by as much.", "The remaining notes are on the crystal's structure and ground state.", "The crystal's strongest bonds, judged by their lengths, formed layers before its relaxation, and now form a three-dimensional network."]}, "run_times": {"this_property": ["HSE06 single point with band energies (4 atoms, 100 k-points, bands at 3 k-points): 19 s on 16 vCPUs (Intel Xeon).", "r²SCAN+rVV10 single point with independent-particle optics (4 atoms, 98 k-points, 60 bands, k·p interpolation between the k-points): 29 s on 4 vCPUs (Intel Xeon).", "r²SCAN+rVV10 single point with independent-particle optics (4 atoms, 98 k-points, 1 k-point for the optics, 12 empty bands): 16 s on 4 vCPUs (Intel Xeon).", "Together these used 8.1 vCPU-minutes."]}}